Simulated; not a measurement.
{"formula": "Zr2CrFe3", "space_group": "P6_3/mmc", "property": "Bader charges", "method": {"name": "r²SCAN, with Bader's analysis of the density", "program": "our DFT code", "known_error": "In our tests on over 100 crystals, our DFT code's and VASP's mean charges of an element differed by 0.01 e in the median, and by about 0.3 e at most, in perchlorates, where our DFT code's match a calculation with all the electrons."}, "notes": ["A Bader charge is not an oxidation state: in a salt it's usually smaller, and in an alloy it also counts how the atoms share the space.", "Our own script averages the atoms' charges, and gives any maximum of the density on a bond between two like atoms of a non-metal or metalloid to those atoms.", "Electrons between the atoms, as in an electride, count as an atom's unless the density has a maximum there.", "The remaining notes are on the crystal's structure and ground state.", "r²SCAN puts the magnetic metals Cr, Fe and Co too low in energy beside many of their compounds, so one that has been made can seem unstable, most of all where that element is among its competing phases.", "r²SCAN can give a metal moments that are too large, or that the real one lacks, and can choose the wrong order."], "caution": "The crystal's structure or ground state is in some doubt; see the notes after the results.", "structure": {"cell": {"a": 5.013, "c": 8.284}, "sites": [["Zr", "4f", "1/3", "2/3", 0.0638], ["Cr", "2a", 0, 0, 0], ["Fe", "6h", 0.8308, 0.6616, 0.25]], "relaxed_in": "r²SCAN", "starting_structure": "a calculated one from the Materials Project"}, "values": {"mean_charges_e": {"Zr": 1.24, "Cr": -0.16, "Fe": -0.78}, "mean_basin_volumes_Å3": {"Zr": 14.7, "Cr": 14.3, "Fe": 15.5}}, "ground_state": {"method": "r²SCAN", "program": "our DFT code", "energy_above_hull_meV_per_atom": 91, "magnetic_order": "antiferromagnetic"}, "notes_on_the_results": {"notes": ["The remaining notes are on the crystal's structure and ground state.", "Another structure of this formula, one from the Materials Project in space group Amm2, lies 33 meV per atom below the crystal.", "In its magnetic order, a distortion shifts atoms by up to 0.02 Å, which is averaged out in the structure that is given."]}, "run_times": {"this_property": ["Our DFT code, r²SCAN single point with Bader charges (12 atoms, 600 k-points, spin-polarised): 49 s on 16 vCPUs (AMD EPYC)."]}}